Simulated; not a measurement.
{"formula": "RbBiO2", "space_group": "C2/c", "property": "large polarons", "method": {"name": "r²SCAN, by Fröhlich's model and Feynman's solution of it, from the band masses, the Born charges and the vibrations at Γ", "program": "dft", "known_error": "In our tests on six simple semiconductors and halides, the electrons' coupling lay within 20% of the value that follows from measurements in five (listed by Devreese, arXiv:cond-mat/0004497) and was half of it in CuCl (whose measured phonon we took from memory), and holes, edges of d or f bands and compounds of Pb, Bi or Po weren't tested."}, "notes": ["Spin–orbit coupling is left out. Where an edge is made of the levels of Bi, other than s levels, it can change that carrier's mass severalfold, and the other values change with the mass.", "Masses are in electron masses, at the polar phonons' energy from each band edge, and α is the Fröhlich coupling. The model leaves out short-range forces, which can trap a carrier whatever its α.", "Here k is in the reciprocal vectors of the cell that is given."], "caution": "Some of these results are doubtful; see the notes after them.", "values": {"electron_frohlich_coupling": 3.03, "electron_polaron_binding_meV": 139, "electron_polaron_mass_m_e": 1.8, "hole_frohlich_coupling": 4.55, "hole_polaron_binding_meV": 204, "hole_polaron_mass_m_e": null, "mean_longitudinal_polar_phonon_meV": 43}, "structure": {"cell": {"a": 8.089, "b": 8.503, "c": 5.982, "beta": 123.83}, "sites": [["Rb", "4e", 0, 0.1345, 0.25], ["Bi", "4e", 0, 0.5971, 0.25], ["O", "8f", 0.1818, 0.4403, 0.2149]], "relaxed_in": "r²SCAN", "starting_structure": "a calculated one from the Materials Project"}, "ground_state": {"method": "r²SCAN", "program": "dft", "energy_above_hull_meV_per_atom": 0, "magnetic_order": "none"}, "notes_on_the_results": {"notes": ["ε∞ is 3.71 and ε₀ is 11.6, and 1/ε∞ − 1/ε₀, as a mean over directions, is 0.170. The longitudinal polar modes that screen most lie between 19 and 72 meV. One mean stands for them only roughly.", "Electrons, at the zone-boundary point k = (0, 1, 0): the conductivity mass is 0.84, and α uses ⟨√m⟩² = 0.94. Summed over the polar modes, α is 3.03, and with a mean phonon of 44 meV the length √(ħ/2mω) is 9.6 Å. The polaron is bound by 139 meV, and its mass is 1.8. With the band's anisotropy, the coupling is taken to add to the polaron's mass as α = 3.56 would in a round band. By direction and band, the masses run from about 0.57 to 2.6 or more, so one mass stands for them only roughly.", "Holes, at the zone-boundary point k = (0, 1, 0): the conductivity mass is 1.7, and α uses ⟨√m⟩² = 2.1. Summed over the polar modes, α is 4.55, and with a mean phonon of 42 meV the length √(ħ/2mω) is 6.6 Å. The polaron is bound by 204 meV, and its mass is 8.9. With the band's anisotropy, the coupling is taken to add to the polaron's mass as α = 5.57 would in a round band. By direction and band, the masses run from about 0.80 to 5.7 or more, so one mass stands for them only roughly. The polaron's mass counts as no value, since at so strong a coupling it rises steeply with any error in α, and the carrier may trap itself.", "The remaining notes are on the crystal's structure and ground state.", "Without spin–orbit coupling, a wide gap in r²SCAN of an oxide of Bi is typically within about 10% of the measured edge of absorption."]}, "run_times": {"this_property": ["r²SCAN DFPT Γ-point phonons, permittivity and Born charges with their ground state (8 atoms, 80 k-points, further k-points of its own for the field's response): 23 s on 16 vCPUs (AMD EPYC).", "r²SCAN single point with band energies (8 atoms, 60 k-points, bands at 105 k-points): 20 s on 4 vCPUs (Intel Xeon).", "Together these used 7.5 vCPU-minutes."]}}